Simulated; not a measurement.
{"material": "amorphous SiO₂/largely crystalline HfO₂ with an oxide layer of 50% Sc and 50% V", "family": "dipole layers between amorphous silica and largely crystalline hafnia", "design": {"dopant": "Sc", "codopant": "V", "share": 50}, "added_cations_1e14_per_cm2": {"Sc": 3.63, "V": 3.63}, "method": "Learned potentials made this structure. NEP89 quenched the two films, and PET-MAD relaxed them, and then, with every mass set to 25 u, melted the middle of the stack at 5000 K, held it at 3200 K for 4.5 ps, cooled it to 1400 K in 9 ps and then to 100 K, and relaxed it. r²SCAN at 500 eV (PAW, Γ point, dipole correction) then relaxed it for up to 12 steps, towards 0.12 eV/Å. Atoms tagged 0 stayed where the potentials put them, and those tagged 2 moved as one body. The undoped stacks' and crystalline oxides' values were calculated beforehand in the DFT code, with the same PAW files. A threshold shift is the vacuum step of a blank, which is the same stack with a layer of HfO₂, less this stack's.", "check_against_measurements": "This method missed its check: for six elements, differences between mean shifts were 0.32 V off, where 0.25 was allowed and predicting no change gives 0.44. That supports a large change's direction, and not its size. The other quantities are unchecked. Measured with Sc alone, in other stacks: −0.05 V for a whole film of its oxide, with fixed charge taken out (Adachi et al., ECS Transactions 11(4), 157, 2007). No measured shift was compared for V.", "limits": "There is no silicon channel, gate metal or fixed charge, and the layer was put at the interface by hand. The potentials have no explicit long-range electrostatics. PET-MAD's energies favour large dipoles more than r²SCAN's do, so it probably exaggerates differences between layers. The slab's free faces can set its gap. The melt's height is fixed by an assumed volume for each oxide, which the added thickness mostly repeats.", "note": "This is one small glass. Its step scatters from glass to glass by 0.6 to 1.2 V, depending on the layer, so only the mean of many is a prediction. A state's shares are as the DFT code divides it among the atoms, and another division would give other shares.", "zero_of_the_shifts": "The blank only adds HfO₂ to HfO₂, which should shift nothing, yet its vacuum step lies 0.26 ± 0.05 V from that of the stack with no layer, for an unknown cause. So the zero of these shifts is unsure by about that much, and those from the blank were mostly more negative than the measured ones. This layer's mean shift is negative from the blank and positive from the stack with no layer, so the calculation doesn't show which way it moves a threshold.", "threshold_shift_of_all_cells_V": {"mean": -0.174, "standard_error": 0.071, "cells": 126, "mean_from_the_stack_with_no_layer": 0.092}, "left_out_of_the_mean_because": "the gap was under 0.2 eV", "r2SCAN": {"vacuum_step_hafnia_less_silica_eV": -2.691, "slab_gap_eV": 0.069, "highest_filled_state_shares": {"O": 0.92, "Si": 0.06, "Hf": 0.0, "Sc": 0.0, "V": 0.02}, "lowest_empty_state_shares": {"O": 0.28, "Si": 0.01, "Hf": 0.04, "Sc": 0.0, "V": 0.67}, "threshold_shift_V": 1.943, "largest_force_left_eV_per_angstrom": 0.106, "dopants": {"Sc": {"effective_coordination_number": 4.87, "oxygen_bond_angstrom": 2.062, "share_of_its_oxygens_on_Si": 0.33, "share_of_its_oxygens_on_Hf": 0.57}, "V": {"effective_coordination_number": 3.89, "oxygen_bond_angstrom": 1.71, "share_of_its_oxygens_on_Si": 0.12, "share_of_its_oxygens_on_Hf": 0.69}}, "Si_O_Si_bridges": 42, "oxygens_on_one_Si": 11, "O_O_bonds": 0}, "structure_from_the_learned_potentials": {"cell_angstrom": [10.5, 10.5, 29.0], "elements": "O Si Si O Si Si O O O O O O O O Si Si O Si O O Si O Si O O O O O O O O O Si Si Si Si O Si O O O O O O O O O Si Si Si O O Si O Si Si Si O O Si O Si O O O O O O O O Si O O O O Hf O Hf Hf O O Hf O O Hf O O O O O O O O O Hf O O O O Hf Hf O Hf Hf Hf O O Hf O Hf O O Hf Hf Hf O Hf O Hf Hf O Hf O O O O O O O O O O O O Hf O O Hf O O Hf Hf O O O Sc O O O V O O V O O O O O V Sc Sc O Sc O O V O O", "tags": "001111010100100111101010100001111000001110011111100001000101111000001001212112212111211222221112121212211222212222211212111111122121111222211212111111111111111111111111", "positions_angstrom": [[3.792, 8.636, 7.544], [7.759, 6.128, 5.811], [8.515, 1.024, 8.496], [5.951, 10.494, 10.688], [10.255, 8.875, 8.631], [1.991, 8.882, 10.753], [2.529, 9.743, 5.615], [3.963, 5.234, 9.755], [0.84, 8.974, 7.418], [9.654, 7.392, 8.816], [9.82, 1.981, 7.946], [0.315, 0.647, 5.926], [0.638, 9.258, 9.955], [5.934, 2.507, 5.52], [5.158, 8.145, 8.285], [7.375, 0.461, 11.263], [9.915, 3.572, 11.471], [3.28, 1.067, 8.92], [2.367, 9.611, 15.556], [5.305, 6.587, 7.903], [3.274, 2.107, 11.852], [7.894, 6.068, 7.422], [3.523, 5.922, 13.988], [7.062, 10.428, 5.474], [7.163, 3.819, 11.338], [6.581, 5.103, 5.362], [7.075, 1.338, 7.672], [5.059, 8.904, 5.237], [7.426, 7.683, 5.402], [5.271, 8.184, 9.865], [4.645, 8.8, 12.312], [7.024, 1.5, 12.453], [8.613, 4.557, 11.216], [0.003, 4.905, 5.95], [1.467, 10.311, 6.699], [2.9, 5.617, 5.744], [6.392, 8.9, 7.542], [5.436, 4.038, 5.828], [3.573, 5.79, 12.369], [2.913, 4.677, 14.824], [8.222, 1.183, 10.093], [0.161, 3.307, 5.796], [8.515, 2.015, 5.624], [8.622, 5.731, 12.316], [3.492, 0.848, 12.8], [2.863, 1.874, 10.278], [4.711, 2.946, 11.943], [0.879, 4.063, 12.008], [6.269, 2.946, 12.346], [7.073, 1.446, 6.054], [10.377, 5.223, 7.548], [4.625, 1.343, 8.252], [3.629, 8.592, 5.908], [8.718, 5.067, 9.696], [6.535, 8.962, 5.903], [9.963, 1.967, 6.326], [4.356, 5.309, 8.167], [1.55, 5.022, 10.888], [9.2, 5.596, 5.228], [2.941, 5.867, 10.859], [3.31, 9.857, 10.155], [4.812, 9.363, 10.851], [9.077, 9.979, 8.371], [1.372, 5.433, 5.276], [4.016, 4.548, 5.157], [2.956, 5.472, 7.369], [5.168, 4.098, 7.443], [2.117, 0.875, 7.773], [1.968, 2.926, 12.414], [3.246, 7.139, 5.336], [9.157, 5.873, 8.401], [8.244, 9.728, 11.988], [4.239, 7.535, 23.843], [6.466, 7.206, 17.446], [0.741, 10.349, 23.798], [7.59, 0.362, 19.06], [4.11, 0.547, 17.294], [0.741, 3.729, 22.308], [4.241, 8.981, 22.321], [7.889, 6.546, 15.473], [5.993, 5.144, 21.827], [2.776, 7.62, 19.314], [5.039, 4.869, 17.791], [9.41, 2.986, 17.993], [4.24, 3.728, 22.311], [7.729, 3.818, 20.063], [6.948, 9.646, 17.693], [5.992, 10.394, 21.837], [0.74, 5.094, 23.784], [7.738, 10.348, 23.798], [7.743, 5.095, 23.784], [2.491, 5.143, 21.828], [2.832, 2.332, 19.105], [2.698, 7.299, 14.386], [0.287, 9.261, 18.351], [7.738, 2.291, 23.839], [7.084, 3.988, 16.488], [7.738, 7.535, 23.842], [0.364, 6.006, 15.699], [5.989, 6.39, 23.414], [6.013, 5.07, 19.749], [4.238, 2.289, 23.842], [0.741, 8.982, 22.324], [9.654, 0.621, 15.825], [6.09, 5.717, 16.167], [2.491, 2.614, 22.026], [9.491, 7.868, 22.032], [7.74, 8.982, 22.322], [9.489, 10.394, 21.842], [3.254, 4.276, 18.566], [5.989, 7.868, 22.031], [2.49, 10.395, 21.839], [9.49, 6.389, 23.414], [9.489, 1.147, 23.423], [2.49, 6.39, 23.414], [4.448, 3.927, 20.195], [8.058, 8.215, 16.592], [0.74, 2.291, 23.838], [0.962, 2.08, 18.198], [5.99, 1.143, 23.42], [9.144, 7.974, 18.278], [1.132, 7.789, 15.516], [0.76, 8.287, 20.067], [7.304, 6.671, 19.899], [9.774, 5.438, 18.914], [6.494, 3.48, 13.911], [9.52, 0.463, 18.112], [9.489, 2.616, 22.028], [4.244, 10.347, 23.795], [0.43, 3.217, 19.981], [4.241, 5.094, 23.784], [4.688, 6.703, 19.743], [4.115, 8.346, 17.753], [1.769, 3.728, 17.304], [5.974, 8.159, 19.218], [9.491, 5.143, 21.826], [5.988, 2.615, 22.027], [7.739, 3.73, 22.309], [2.491, 7.869, 22.031], [2.241, 5.805, 19.14], [3.907, 0.663, 19.254], [2.49, 1.145, 23.421], [7.575, 9.24, 20.161], [0.74, 7.535, 23.842], [7.89, 1.528, 15.716], [9.287, 6.995, 20.032], [10.133, 9.166, 16.292], [5.014, 6.112, 14.631], [10.048, 0.208, 13.866], [7.675, 3.139, 15.167], [4.217, 9.227, 20.082], [2.524, 7.378, 10.429], [9.423, 3.888, 19.377], [5.836, 1.172, 19.286], [1.593, 7.945, 17.557], [1.786, 9.145, 12.304], [4.933, 9.399, 15.252], [9.164, 3.799, 14.809], [9.09, 9.374, 13.489], [1.147, 4.131, 15.349], [3.307, 9.549, 13.507], [0.604, 1.829, 16.15], [9.419, 5.87, 14.052], [0.587, 4.834, 13.414], [8.033, 9.424, 14.837], [3.865, 9.55, 16.457], [10.042, 7.946, 13.875], [1.71, 0.165, 18.644]]}, "structure_after_r2SCAN": {"cell_angstrom": [10.5, 10.5, 29.0], "elements": "O Si Si O Si Si O O O O O O O O Si Si O Si O O Si O Si O O O O O O O O O Si Si Si Si O Si O O O O O O O O O Si Si Si O O Si O Si Si Si O O Si O Si O O O O O O O O Si O O O O Hf O Hf Hf O O Hf O O Hf O O O O O O O O O Hf O O O O Hf Hf O Hf Hf Hf O O Hf O Hf O O Hf Hf Hf O Hf O Hf Hf O Hf O O O O O O O O O O O O Hf O O Hf O O Hf Hf O O O Sc O O O V O O V O O O O O V Sc Sc O Sc O O V O O", "tags": "001111010100100111101010100001111000001110011111100001000101111000001001212112212111211222221112121212211222212222211212111111122121111222211212111111111111111111111111", "positions_angstrom": [[3.792, 8.636, 7.544], [7.759, 6.128, 5.811], [8.513, 1.058, 8.471], [5.928, 10.643, 10.507], [10.224, 8.898, 8.608], [1.957, 9.05, 10.67], [2.529, 9.743, 5.615], [3.908, 5.33, 9.757], [0.84, 8.974, 7.418], [9.655, 7.402, 8.818], [9.82, 1.981, 7.946], [0.315, 0.647, 5.926], [0.573, 9.37, 9.927], [5.934, 2.507, 5.52], [5.158, 8.145, 8.285], [7.278, 0.701, 11.144], [9.824, 3.799, 11.584], [3.266, 1.112, 8.905], [2.324, 10.191, 15.312], [5.305, 6.587, 7.903], [3.182, 2.373, 11.726], [7.894, 6.068, 7.422], [3.506, 6.404, 13.897], [7.062, 10.428, 5.474], [7.091, 4.133, 11.478], [6.581, 5.103, 5.362], [7.075, 1.338, 7.672], [5.059, 8.904, 5.237], [7.426, 7.683, 5.402], [5.238, 8.254, 9.862], [4.668, 9.051, 12.236], [6.85, 1.714, 12.327], [8.556, 4.796, 11.253], [0.003, 4.905, 5.95], [1.467, 10.311, 6.699], [2.9, 5.617, 5.744], [6.392, 8.9, 7.542], [5.436, 4.038, 5.828], [3.464, 6.11, 12.308], [2.978, 5.187, 14.825], [8.219, 1.384, 10.044], [0.161, 3.307, 5.796], [8.515, 2.015, 5.624], [8.636, 6.101, 12.202], [3.442, 1.144, 12.694], [2.789, 2.042, 10.181], [4.601, 3.237, 11.801], [0.803, 4.339, 11.995], [6.119, 3.168, 12.305], [7.073, 1.446, 6.054], [10.377, 5.223, 7.548], [4.625, 1.343, 8.252], [3.629, 8.592, 5.908], [8.678, 5.084, 9.685], [6.535, 8.962, 5.903], [9.963, 1.967, 6.326], [4.356, 5.309, 8.167], [1.447, 5.278, 10.844], [9.2, 5.596, 5.228], [2.873, 6.066, 10.778], [3.291, 10.021, 10.065], [4.808, 9.515, 10.742], [9.032, 9.997, 8.392], [1.372, 5.433, 5.276], [4.016, 4.548, 5.157], [2.956, 5.472, 7.369], [5.168, 4.098, 7.443], [2.117, 0.875, 7.773], [1.908, 3.209, 12.344], [3.246, 7.139, 5.336], [9.157, 5.873, 8.401], [8.173, 10.001, 11.893], [4.123, 8.706, 23.619], [6.452, 7.922, 17.398], [0.626, 11.52, 23.574], [7.497, 1.404, 18.42], [3.993, 1.377, 16.921], [0.625, 4.9, 22.084], [4.126, 10.152, 22.097], [7.855, 7.202, 15.367], [5.877, 6.315, 21.603], [2.725, 8.526, 19.174], [4.866, 5.828, 17.605], [9.151, 3.712, 17.979], [4.124, 4.899, 22.086], [7.592, 4.929, 19.907], [6.826, 10.395, 17.375], [5.877, 11.565, 21.613], [0.624, 6.266, 23.559], [7.623, 11.519, 23.574], [7.627, 6.267, 23.559], [2.375, 6.314, 21.603], [2.746, 3.208, 18.93], [2.664, 7.765, 14.324], [0.263, 10.078, 18.114], [7.622, 3.462, 23.615], [6.806, 4.658, 16.373], [7.622, 8.706, 23.618], [0.315, 6.589, 15.538], [5.874, 7.562, 23.189], [5.884, 6.185, 19.516], [4.123, 3.46, 23.617], [0.625, 10.154, 22.1], [9.665, 1.355, 15.574], [6.029, 6.483, 16.025], [2.376, 3.785, 21.802], [9.375, 9.039, 21.808], [7.625, 10.153, 22.098], [9.374, 11.566, 21.618], [3.134, 5.146, 18.367], [5.874, 9.039, 21.806], [2.374, 11.566, 21.615], [9.374, 7.56, 23.189], [9.373, 2.318, 23.198], [2.374, 7.561, 23.189], [4.346, 5.005, 19.988], [8.001, 8.919, 16.438], [0.625, 3.462, 23.614], [0.807, 2.9, 18.1], [5.874, 2.314, 23.196], [9.073, 8.871, 18.132], [1.067, 8.378, 15.366], [0.675, 9.197, 19.877], [7.259, 7.788, 19.841], [9.597, 6.297, 18.671], [6.21, 3.584, 13.923], [9.59, 1.283, 17.841], [9.374, 3.787, 21.804], [4.129, 11.518, 23.571], [0.348, 4.182, 19.809], [4.126, 6.265, 23.56], [4.625, 7.767, 19.622], [4.061, 9.217, 17.593], [1.529, 4.572, 17.254], [5.973, 9.22, 19.057], [9.376, 6.314, 21.602], [5.873, 3.786, 21.803], [7.624, 4.901, 22.085], [2.375, 9.04, 21.807], [2.208, 6.714, 18.957], [3.859, 1.58, 18.888], [2.375, 2.316, 23.197], [7.435, 10.526, 19.845], [0.625, 8.706, 23.618], [7.828, 2.112, 15.964], [9.252, 7.892, 19.895], [10.121, 9.916, 16.066], [5.027, 6.7, 14.411], [9.952, 0.847, 13.625], [7.397, 3.631, 15.185], [4.168, 10.27, 19.86], [2.508, 7.569, 10.306], [9.278, 4.78, 19.255], [5.76, 2.205, 18.781], [1.537, 8.707, 17.377], [1.786, 9.35, 12.214], [4.903, 9.993, 15.066], [8.796, 4.32, 14.642], [9.059, 9.915, 13.372], [1.172, 4.689, 15.258], [3.319, 9.855, 13.369], [0.537, 2.653, 15.974], [9.363, 6.38, 13.943], [0.526, 5.184, 13.374], [7.965, 10.072, 14.683], [3.806, 10.3, 16.225], [9.99, 8.485, 13.784], [1.69, 1.004, 18.412]]}, "run_times": ["melt and quench of 2 cells with the learned potential PET-MAD, 64 runs (168 atoms): 1,994 to 5,073 s each on 4 vCPUs (AMD EPYC, Intel Xeon).", "r²SCAN relaxation, 128 runs (168 atoms): 128 to 999 s each on 16 vCPUs (AMD EPYC, Intel Xeon).", "HSE06 single point, 4 runs (168 atoms): 721 to 1,553 s each on 16 vCPUs (AMD EPYC, Intel Xeon)."]}